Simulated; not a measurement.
{"fragment": "CH3CH(CH2)NCHCNC", "formula": "C6H7N2", "face": "δ-Ni₂Si(100)", "about": "Part of a network of reactions for the thermal atomic layer deposition of Ni2Si on itself. The slab was cut from the crystal at rev-vdW-DF2's lattice (a = 5.016, b = 3.715, c = 7.040 Å), and is 6.9 Å thick, with its lowest 44% of atoms held and Ni outermost. In rev-vdW-DF2 it had the lowest surface energy, by only 1 to 3%, of 57 endings of 9 low-index faces that aren't polar, each in its smallest cell, at chemical potentials midway between those of the film's equilibria with its two neighbouring solids. In rev-vdW-DF2's tests of this slab with Cl, CO and an adatom, a finer k-mesh than the energies' moved an energy of adsorption by up to 0.007 eV (0.5%), a wider cell (where the site was the same) by 0.009 eV (0.7%), and more held layers by 0.07 eV (5.0%), where the percentages are of those energies' mean size. The film is taken to be this form of the crystal, though it may grow in another, or be amorphous.", "method": "Plane-wave PAW DFT. rev-vdW-DF2 made the structures and vibrations, from starts that learned potentials proposed, and r²SCAN+rVV10, optB88-vdW and RPBE are single points on those structures. optB88-vdW is close kin to rev-vdW-DF2, so their agreement shows little, and RPBE has no dispersion, so it binds large fragments too weakly. A star marks what is adsorbed. Each fragment is alone in its cell on a clean face, where a film that grows is crowded and rough. Energies are electronic, with no zero-point energy unless they say so. The slab is Ni48Si24, with its lowest 32 atoms held, in a cell of 1.05 nm² by 25 Å, with a dipole correction. Its k-mesh is 2×2 shifted for structures and 3×3 for energies, which are extrapolated from a Gaussian smearing of 0.2 eV. Each energy had a search for lower electronic states. rev-vdW-DF2's also tested for a magnet, and the other methods have spin only where it found one. Free molecules and solids were relaxed in rev-vdW-DF2 too, in cells and meshes of their own, and each method has one cutoff for them and the slab. Atoms count as bonded within 1.22 times the sum of their covalent radii plus 0.1 Å, and hollows of different stacking aren't told apart. Wavenumbers are with the slab held still, so by the reduced mass the stretch of a bond to one of its atoms is too low, by up to about half where that atom is much the lighter.", "search": "The learned potential PET-MAD relaxed 112 starts, which were made by docking it at random sites. It then tried 96 changes to the lowest. Another learned potential relaxed 144 more starts. DFT relaxed 5 of the proposed structures.", "known_errors": ["Against 9 binding energies of H, O and small molecules on Ru, Rh and Ir, derived from measurements, the mean absolute error was 0.33 eV (29% of the mean size) in rev-vdW-DF2, 0.49 (43%) in r²SCAN+rVV10, 0.33 (29%) in optB88-vdW and 0.29 (25%) in RPBE. In rev-vdW-DF2, all of them were too strong. RPBE's error is mostly that of NH₃ and two alkanes, which it binds too weakly or not at all. In rev-vdW-DF2, 7 differences between them of over 0.2 eV (0.61 on average) were 25% off, and 100% had the right sign. So rev-vdW-DF2 missed our pass mark (0.2 eV and 25%, with differences under 50% off and 85% right in sign). Trends between faces are barely tested. No measured case had a halogen, a precursor or a large ligand, or was on Mo or a compound.", "A random 75 early fragments were searched again, about three times as hard and from another seed. In rev-vdW-DF2 that found a state over 0.1 eV lower (3% of a mean formation energy) in 6 of them, by at most 0.8 eV. The larger ones among them had had about 50 to 65 starts on PET-MAD, where later ones have 112."], "first_starts_that_became_something_else_on_PET-MAD": {"cyclo[CH(CH3)CH2N(CHCNC)]*": 10, "cyclo[CCHNCH(CH3)CH2N(C)]*": 1, "cyclo[CH(CH3)CH2CH(CNC)N]*": 1, "CH3CH(CH2)NCCNC* + H*": 1, "others": 2}, "formation_energy_eV": {"reaction": "6 CH4(g) + 2 NH3(g) → CH3CH(CH2)NCHCNC* + 11.5 H2(g)", "rev-vdW-DF2": 7.76, "r²SCAN+rVV10": 8.76, "optB88-vdW": 7.65, "RPBE": 10.26, "range": "2.61 eV, 30% of their mean size (1.11 eV without RPBE)", "signs": "agree"}, "in_rev-vdW-DF2": {"bonded": "C to 2 Ni (×2); N to 1 Si; C to 1 Ni", "bonds_to_the_slab_Å": {"C1–Ni(s)": [1.91, 1.92], "C3–Ni(s)": [2.04, 2.05], "N6–Si(s)": [1.88], "C9–Ni(s)": [1.98]}, "own_bonds_Å": {"C1–N2": 1.24, "N2–C3": 1.37, "C3–C4": 1.43, "C4–N6": 1.32, "N6–C7": 1.47, "C7–C9": 1.53, "C7–C12": 1.53}, "bader_charge_e": -1.25, "bader_charges_e": {"C1": 0.39, "N2": -1.29, "C3": 0.19, "C4": 0.56, "N6": -1.38, "C7": 0.35, "C9": -0.17, "C12": 0.02}, "work_function_eV": {"clean": 4.95, "with_it": 4.37}, "d_band_centre_of_the_bonded_atoms_when_clean_eV": -1.45, "largest_move_of_a_slab_atom_Å": 0.6, "poses_and_their_eV_above_it_on_the_structures_mesh": [["C to 2 Ni (×2); N to 1 Si; C to 1 Ni", 0.0], ["C to 2 Ni (×2); C to 1 Ni (×2); N to 1 Ni and 1 Si", 0.14], ["C to 2 Ni (×2); N to 1 Ni; C to 1 Ni", 0.24], ["C to 1 Ni (×3); N to 1 Si", 0.3], ["C to 1 Ni (×2); N to 1 Ni (×2); C to 1 Ni and 1 Si", 0.54]], "structure_Å": "C1 0.00 0.00 1.09; N2 0.85 -0.66 1.70; C3 1.78 -1.59 1.28; C4 2.50 -2.34 2.25; H5 2.36 -2.18 3.32; N6 3.33 -3.28 1.82; C7 3.99 -4.27 2.67; H8 3.54 -4.20 3.67; C9 3.69 -5.64 2.07; H10 2.66 -5.94 2.31; H11 4.38 -6.41 2.45; C12 5.48 -3.96 2.79; H13 5.65 -2.95 3.18; H14 5.96 -4.69 3.47; H15 5.98 -4.04 1.81; Ni(s) 0.10 1.26 -0.35; Ni(s) -1.55 -0.50 0.08; Ni(s) 2.74 -1.33 -0.51; Ni(s) 1.01 -2.96 -0.03; Si(s) 3.33 -3.56 -0.04; Ni(s) 3.84 -5.78 0.10"}, "run_times": ["a search for a fragment's poses with the learned potential PET-MAD (87 atoms): 737 s on 16 vCPUs (Intel Xeon).", "relaxations with a learned potential, and not DFT (87 atoms): 16 s on one shared H100.", "rev-vdW-DF2 relaxation of a slab, 6 runs (72 to 87 atoms): 23 to 348 s each on 16 vCPUs (AMD EPYC, Intel Xeon).", "rev-vdW-DF2 single point on a slab, with a search for lower electronic states, 3 runs (72 to 87 atoms): 17 to 707 s each on 16 vCPUs (AMD EPYC).", "r²SCAN+rVV10 single point on a slab, with a search for lower electronic states, 2 runs (72 to 87 atoms): 100 to 155 s each on 16 vCPUs (AMD EPYC).", "optB88-vdW single point on a slab, with a search for lower electronic states, 2 runs (72 to 87 atoms): 37 to 108 s each on 16 vCPUs (AMD EPYC, Intel Xeon).", "RPBE single point on a slab, with a search for lower electronic states, 2 runs (72 to 87 atoms): 30 to 79 s each on 16 vCPUs (AMD EPYC, Intel Xeon).", "rev-vdW-DF2 force constants of an adsorbate by finite differences in the DFT code, 3 runs (87 atoms): 439 to 1,389 s each on 16 vCPUs (AMD EPYC, Intel Xeon)."]}